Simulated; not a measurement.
{"formula": "Hf2NbSb", "space_group": "P4/mmm", "property": "surface energy and work function", "of": {"face": "(1 0 1)", "terminations": ["Hf, with Sb at 0.77 Å beneath it as cut", "Nb, with Hf at 0.80 Å beneath it as cut"]}, "method": {"name": "r²SCAN on a slab", "program": "dft", "known_error": "In our r²SCAN tests, work functions were 0.2 eV too low on average and up to 0.7 (37 faces of 16 crystals), and five elements' mean surface energies within 21% of measurement; compounds' are untested."}, "notes": ["The surface stress is rough: in our test on one face of a metal, it went from 0.8 to 1.9 N/m with the mesh and the thickness.", "The cut breaks 15.2 Hf–Nb (2.99 Å), 15.2 Hf–Sb (3.02 Å), 11.4 Hf–Hf (3.18 to 3.64 Å) and 3.8 Nb–Sb (3.12 Å) bonds per nm², for the two new faces together.", "The slab's two sides differ, so its energy and stress are their means, and any pair of numbers is in the order of the terminations.", "The slab is bare and stoichiometric. A learned potential (PET-OMat) chose its cut and starting positions, from which r²SCAN relaxed it, with its middle held. A reconstruction may have been missed, and no other thickness was tried.", "The values leave out spin–orbit coupling."], "structure": {"cell": {"a": 3.636, "c": 6.24}, "sites": [["Hf", "2g", 0, 0, 0.2448], ["Nb", "1c", 0.5, 0.5, 0], ["Sb", "1d", 0.5, 0.5, 0.5]], "relaxed_in": "r²SCAN", "starting_structure": "a calculated one from the Alexandria database", "slab": {"atoms": 20, "thickness_A": 15.7, "surface_cell": {"a": 3.64, "b": 7.22, "gamma": 90.0}}}, "values": {"mean_surface_energy_J_per_m2": 1.81, "work_function_eV": [3.3, 3.58], "mean_tensile_surface_stress_averaged_over_directions_N_per_m": 0.9, "outer_atoms_move_out_from_slab_middle_A": [{"Hf": -0.34}, {"Nb": -0.34}]}, "ground_state": {"method": "r²SCAN", "program": "dft", "energy_above_hull_meV_per_atom": 31, "magnetic_order": "none"}, "notes_on_the_results": {"notes": ["Another cut of this face gives 1.81 J/m²."]}, "run_times": {"this_property": ["The learned potential PET-OMat, first guess at the structure, which DFT may not use (4 atoms): 9 s on 4 vCPUs (AMD EPYC).", "The learned potential PET-OMat, screening and relaxations of candidate slabs, 3 runs (at most 112 atoms): from 26 s (1 face) to 2.0 min (14 faces) on 16 vCPUs (AMD EPYC), summing to 2.9 min.", "r²SCAN relaxation in a fixed cell, 5 runs (cell with vacuum): from 66 s (24 atoms, 64 k-points, 5 steps) to 2.1 min (40 atoms, 30 k-points, 5 steps) on 16 vCPUs (Intel Xeon), summing to 7.5 min.", "r²SCAN single point, 6 runs: from 25 s (8 atoms, 1,296 k-points) to 2.2 min (40 atoms, 60 k-points, cell with vacuum) on 16 vCPUs, summing to 6.7 min.", "r²SCAN single point, 4 runs: from 23 s (8 atoms, 11×11×11 k-mesh) to 72 s (8 atoms, 1,260 k-points) on 4 vCPUs (Intel Xeon), summing to 2.8 min.", "Together these used 4.8 vCPU-hours.", "These runs were for 5 cuts of its faces together."]}}